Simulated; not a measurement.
{"formula": "Nb", "space_group": "Im-3m", "property": "the elastic constants, and the bulk, shear and Young's moduli", "method": {"name": "small strains, starting from the crystal as relaxed in optB88-vdW", "program": "VASP 6.6.1", "run_in": "optB88-vdW", "as_run": ["VASP strained the relaxed crystal, in optB88-vdW."], "in_general": "The cell is strained slightly along each independent direction, its atoms are relaxed, and the elastic constants are read from the stresses, in the ground state's own method and magnetic order. The moduli are Hill's means for a dense polycrystal at 0 K. They say how a perfect crystal gives at first, and nothing of when it yields or breaks. Our DFT code, VASP or ABINIT gives the forces and stresses, and our own scripts fit the constants to them. Outside our DFT code they also relax the atoms, and they correct VASP's stress for its cutoff."}, "notes": ["VASP strained the relaxed crystal, in optB88-vdW."], "caution": "Some of these results are doubtful; see the notes after them.", "structure": {"cell": {"a": 3.305}, "sites": [["Nb", "2a", 0, 0, 0]], "relaxed_in": "optB88-vdW", "starting_structure": "a measured one from the Crystallography Open Database"}, "values": {"bulk_modulus_in_GPa": 173, "shear_modulus_in_GPa": 20, "Young's_modulus_in_GPa": 57}, "notes_on_the_results": {"notes": ["Elastic constants in GPa (atoms relaxed under strains of about 2%): C₁₁ = 245, C₁₂ = 138, C₄₄ = 8.5.", "A polycrystal, by Hill's mean: bulk modulus 173 GPa, shear modulus 19.7 GPa, Young's modulus 56.8 GPa, Poisson's ratio 0.45. The crystal is so anisotropic that the mean is only a rough guide, since Reuss's and Voigt's bounds put the shear modulus between 12.8 and 26.5 GPa."]}, "run_times": {"this_calculation": ["The learned potential PET-OMat, finite-difference Hessian to precondition DFT's relaxation, 2 runs (1 atom): 1 s each on 4 vCPUs (AMD EPYC).", "VASP, optB88-vdW relaxation in a fixed cell for the elastic constants, 2 runs (1 atom, 28×28×28 k-mesh, 1 step): 4.8 to 5.1 min each on 4 vCPUs (AMD EPYC).", "Together these used 40 vCPU-minutes."]}}